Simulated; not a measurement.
{"formula": "Cs3Ru2OCl10", "space_group": "I4/mmm", "property": "altermagnetism and spin splitting", "method": {"name": "r²SCAN+rVV10", "program": "dft", "known_error": "Its classing of a given order agreed with a second analysis for all 137 antiferromagnets in our tests, so it is as sure as the calculated order and structure."}, "notes": ["These values belong to the calculated collinear order, which may well not be the real one, and another order would have others.", "The remaining notes are on the crystal's structure and ground state.", "Without a U, r²SCAN+rVV10 can turn an insulating oxide or halide with moments into a metal.", "r²SCAN+rVV10 can give a metal moments that are too large, or that the real one lacks, and can choose the wrong order."], "caution": "The crystal's structure or ground state is in some doubt; see the notes after the results.", "structure": {"cell": {"a": 7.335, "c": 17.205}, "sites": [["Cs", "2a", 0, 0, 0], ["Cs", "4d", 0, 0.5, 0.25], ["Ru", "4e", 0, 0, 0.3948], ["O", "2b", 0, 0, 0.5], ["Cl", "4e", 0, 0, 0.2581], ["Cl", "16m", 0.2256, 0.2256, 0.3893]], "relaxed_in": "r²SCAN+rVV10", "starting_structure": "a calculated one, made by putting other elements into a structure from the Materials Project or the Crystallography Open Database and relaxing it with the learned potential PET-OMat"}, "values": {"is_altermagnet": false, "largest_spin_moment_within_a_sphere_μB": 0.97}, "ground_state": {"method": "r²SCAN+rVV10", "program": "dft", "energy_above_hull_meV_per_atom": 17, "magnetic_order": "antiferromagnetic"}, "notes_on_the_results": {"notes": ["In the calculated order, spins are opposed in all of the Ru–Ru pairs at 3.62 Å. The real crystal's pattern can be another.", "It isn't an altermagnet, since an inversion takes one spin's atoms to the other's, which makes the two spins' bands the same at every k-point. None of the orders that were searched is one.", "The remaining notes are on the crystal's structure and ground state.", "The Ru ions lie on a symmetry axis and, by a rough count from the net moment, may have their d level partly filled. Uniform strains that split it led to no clearly lower state, but no run started from a Jahn–Teller distortion that alternates from ion to ion. So r²SCAN+rVV10 could have missed a gap that needs such a distortion, or an order of the orbitals or charges.", "The ground state's Fermi level lies about 0.2 eV above a gap of about 0.7 eV, with 1 electron between them for every 16 atoms, and about 0.1 eV below a gap of about 0.6 eV, with 1 hole between them for every 16 atoms.", "The ground state leaves out spin–orbit coupling, which is strong on Ru, and can change or remove the moments, and with them the order and any gap."]}}